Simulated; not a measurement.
{"formula": "Cd3O2S", "space_group": "Cc", "property": "piezoelectric response", "method": {"name": "r²SCAN, from the Berry phases and stresses of strained cells, the Born charges and the vibrations at Γ, at 0 K", "program": "our DFT code", "known_error": "In our tests of r²SCAN on three crystals like wurtzite, d₃₃ was 2 to 20% from the measured one, and a soft crystal's coefficients, or those whose electrons' and atoms' parts largely cancel, can be much further off."}, "notes": ["The coefficients are the independent ones of one domain, in Voigt's notation, with x along a and y in the plane of a and b. e is for a held strain, and d for a free crystal.", "The remaining notes are on the crystal's structure and ground state.", "The gap of an oxide of Zn, Cd, In or tetravalent Sn in r²SCAN is often half the real one."], "values": {"largest_longitudinal_e_C_per_m2": 0.82, "largest_longitudinal_d_pC_per_N": 16.5, "largest_shear_d_pC_per_N": 28.4, "size_of_hydrostatic_d_pC_per_N": 0.7, "largest_longitudinal_g_mV_m_per_N": 133, "largest_thickness_coupling_k2_percent": 5.2, "largest_shear_thickness_coupling_k2_percent": 15.7, "largest_clamped_film_e31f_C_per_m2": 0.91, "largest_harvesting_figure_GPa": 7.6, "e_C_per_m2": {"e11": 0.55, "e12": -0.58, "e13": -0.06, "e15": 0.37, "e24": 0.39, "e26": -0.57, "e31": 0.4, "e32": 0.42, "e33": -0.82, "e35": -0.02}, "d_pC_per_N": {"d11": 10.6, "d12": -11.4, "d13": 0.6, "d15": 12.9, "d24": 11.8, "d26": -20.8, "d31": 7.6, "d32": 8.2, "d33": -16.5, "d35": -4.5}, "elastic_constants_GPa": {"C11": 119, "C12": 78.7, "C13": 67.5, "C22": 119, "C23": 72.4, "C33": 118, "C44": 15.2, "C55": 12.8, "C66": 21.4, "C15": 10.8, "C25": -7.9, "C35": -1.2, "C46": -10.1}}, "structure": {"cell": {"a": 6.493, "b": 11.371, "c": 6.449, "beta": 108.76}, "sites": [["Cd", "4a", 0, 0.0804, 0], ["Cd", "4a", 0.0561, 0.2263, 0.5059], ["Cd", "4a", 0.0568, 0.3956, 0.0427], ["O", "4a", 0.4116, 0.2587, 0.6427], ["O", "4a", 0.4101, 0.4185, 0.1387], ["S", "4a", 0.4112, 0.0903, 0.1324]], "relaxed_in": "r²SCAN", "starting_structure": "a calculated one from the Alexandria database"}, "ground_state": {"method": "r²SCAN", "program": "our DFT code", "energy_above_hull_meV_per_atom": 88, "magnetic_order": "none"}, "repeats": [{"of": "piezoelectricity", "report": ["Piezoelectricity: no result. In r²SCAN the least direct gap is only 0.42 eV, and under 1 eV VASP's response needs more k-points than we give it time for."]}], "notes_on_the_results": {"notes": ["The longitudinal e is largest in size along (x, y, z) = (0.02, 0.00, 1.00), at −0.82 C/m². Of that, +0.74 comes from the electrons with the atoms held, and −1.56 from the atoms' shifts.", "A plate's most nearly longitudinal thickness vibration has a coupling k² of up to 5.2%, with the plate's normal along (x, y, z) = (0.03, 0.00, 1.00). Along it, the static permittivity with the cell held is 11.8, and the stiffness against stretching is 117 GPa. A shear thickness vibration's k² is up to 15.7%, with the normal along (x, y, z) = (−0.25, 0.51, 0.82). Its motion is along (x, y, z) = (−0.39, 0.71, −0.59), with an e of 0.70 C/m² in size and a stiffness at zero field of 25.3 GPa. The static permittivity along that normal is 11.8.", "In a film that its substrate holds in the plane, the transverse coefficient e₃₁,f, which is the charge on its faces for a stretch in the plane, is up to 0.91 C/m² in size, with the film's normal along (x, y, z) = (0.03, 0.00, 1.00). With that normal, e₃₁,f is +0.91 C/m² for a stretch along (x, y, z) = (0.00, 1.00, 0.00), against +0.88 for one across that. Of the +0.91, −0.82 comes from the electrons with the atoms held, and +1.73 from the atoms' shifts. The harvesting figure e₃₁,f²/ε is up to 7.6 GPa, with the normal along (x, y, z) = (0.03, 0.00, 1.00), where the film's relative permittivity is 12.5.", "In size, the largest longitudinal d is 16.5 pC/N, along (x, y, z) = (0.04, 0.00, 1.00). The largest voltage coefficient g of a plate with electrodes on its faces, which is d over the free crystal's permittivity, both along its normal, is 133 mV m/N, along (x, y, z) = (0.05, 0.00, 1.00). The largest shear coefficient of any cut is 28.4 pC/N in size, with the field along (x, y, z) = (−0.81, 0.00, 0.59), and the shear in the plane normal to the field. The hydrostatic coefficient, which is the polarisation that an equal pressure on all sides gives, is 0.7 pC/N in size."]}, "run_times": {"this_property": ["Our DFT code, r²SCAN DFPT Γ-point phonons, permittivity and Born charges with their ground state (12 atoms, 192 k-points, further k-points of its own for the field's response): 6.4 min on 16 vCPUs (Intel Xeon).", "Our DFT code, r²SCAN single point with Berry-phase polarisation, 8 runs (12 atoms, 7×7×7 k-mesh): 44 s to 1.8 min each on 16 vCPUs, summing to 10 min.", "Our DFT code, r²SCAN single point with Berry-phase polarisation (12 atoms, 7×7×7 k-mesh): 3.2 min on 4 vCPUs (AMD EPYC 9R45).", "Together these used 4.6 vCPU-hours."]}}